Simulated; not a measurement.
{"formula": "BaBe2(BO3)2", "space_group": "C2/c", "property": "spin–orbit splittings at the band edges", "method": {"name": "r²SCAN with spin–orbit coupling", "program": "dft", "known_error": "In our tests on 11 semiconductors with no atom heavier than tellurium, r²SCAN's split-off energies were typically 5% under the measured ones (in Carrier and Wei, arXiv:cond-mat/0403409), while its gaps are usually too narrow, and its spin splittings have had only one test against measurement (Sakano et al., arXiv:1205.3005)."}, "notes": ["The bands, and so the gap, were made self-consistent with spin–orbit coupling, with no atom moved.", "The crystal has an inversion, which with time reversal keeps every level twofold, so no band's spins are split.", "Coordinates of k are in the reciprocal axes of the conventional cell.", "The remaining notes are on the crystal's structure and ground state.", "The gap in r²SCAN is typically 20 to 30% too narrow, by our tests."], "structure": {"cell": {"a": 11.588, "b": 4.548, "c": 9.413, "beta": 110.39}, "sites": [["Ba", "4e", 0, 0.0298, 0.25], ["Be", "8f", 0.2493, 0.4459, 0.8409], ["B", "8f", 0.1567, 0.4306, 0.5406], ["O", "8f", 0.1333, 0.4566, 0.8987], ["O", "8f", 0.1346, 0.1399, 0.5582], ["O", "8f", 0.2073, 0.3973, 0.1699]], "relaxed_in": "r²SCAN", "starting_structure": "a calculated one from the Open Quantum Materials Database"}, "values": {"r²SCAN_gap_without_the_coupling_eV": 6.32, "r²SCAN_gap_with_the_coupling_eV": 6.32, "valence_top_at": "near k = (0, 0.56, 0)", "conduction_bottom_at": "Γ", "valence_spin_splitting_meV": 0, "valence_spin_splitting_coefficient_α_eV_Å": 0, "conduction_spin_splitting_meV": 0, "conduction_spin_splitting_coefficient_α_eV_Å": 0}, "ground_state": {"method": "r²SCAN", "program": "dft", "energy_above_hull_meV_per_atom": 0, "magnetic_order": "none"}, "notes_on_the_results": {"notes": ["Without the coupling, neither edge is a threefold level that lies clear of the other bands, so no split-off energy is given."]}, "run_times": {"this_property": ["r²SCAN+SOC single point with band energies (22 atoms, 48 k-points, with a search for the band edges over many further k-points): 23 s on 16 vCPUs (Intel Xeon)."]}}